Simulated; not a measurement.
{"formula": "Cs2Mg2Te3", "space_group": "C2/m", "property": "effective masses", "method": {"name": "r²SCAN+rVV10 without spin–orbit coupling or phonons, as the bare bands' conductivity masses, averaged over each edge's carriers at 300 K", "program": "The DFT code and BoltzTraP2 26.3.1", "known_error": "In our tests against HSE06 with spin–orbit coupling, r²SCAN's mean masses were 8% off for the electrons of 12 semiconductors and 13% off for the holes of nine, which were mostly too light."}, "notes": ["A carrier's mass is the harmonic mean over directions.", "The distance to the next band is the least at one k-point, among the states within 0.1 eV of the edge.", "Spin–orbit coupling on its heavy atoms can change the masses markedly.", "Coordinates of k are in the reciprocal axes of the conventional cell.", "The remaining notes are on the crystal's structure and ground state.", "The gap in r²SCAN+rVV10 is typically 20 to 30% too narrow, by our tests."], "values": {"electron_mass_mₑ": 0.28, "electron_masses_by_direction_mₑ": {"at 9° from a": 0.24, "along b": 0.28, "at 9° from the normal to the ab plane": 0.33}, "electron_density_of_states_mass_mₑ": 0.27, "effective_density_of_conduction_states_at_300_K_per_cm3": 3.5e+18, "conduction_bottom_at": "Γ", "distance_to_the_next_conduction_band_eV": 0.56, "hole_mass_mₑ": 1.4, "hole_masses_by_direction_mₑ": {"along b": 0.52, "at 16° from [101]": 5.9, "at 15° from [10−1]": 10}, "hole_density_of_states_mass_mₑ": 2.3, "effective_density_of_valence_states_at_300_K_per_cm3": 8.9e+19, "valence_top_at": "zone-boundary point k = (1, 0, −0.5)", "distance_to_the_next_valence_band_eV": 0.39}, "structure": {"cell": {"a": 15.308, "b": 4.654, "c": 9.398, "beta": 123.26}, "sites": [["Cs", "4i", 0.4349, 0, 0.6495], ["Mg", "4i", 0.1951, 0, 0.0672], ["Te", "2a", 0, 0, 0], ["Te", "4i", 0.1881, 0, 0.7571]], "relaxed_in": "r²SCAN+rVV10", "starting_structure": "a calculated one from the Alexandria database"}, "ground_state": {"method": "r²SCAN+rVV10", "program": "dft", "energy_above_hull_meV_per_atom": 37, "magnetic_order": "none"}, "run_times": {"this_property": ["r²SCAN+rVV10 single point with band energies (7 atoms, 45 k-points, bands at 58 k-points): 24 s on 4 vCPUs (Intel Xeon).", "r²SCAN+rVV10 single point with band energies, 5 runs (7 atoms, 45 k-points): from 8 s (bands at 255 k-points) to 31 s (bands at 237 k-points) on 16 vCPUs, summing to 63 s.", "BoltzTraP2, band interpolation and Boltzmann transport (7 atoms, 3 bands, 626 irreducible k-points): 26 s on 4 vCPUs (AMD EPYC).", "Together these used 20 vCPU-minutes."]}}